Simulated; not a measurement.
{"formula": "LaCuTeS", "space_group": "P2_1/c", "property": "point defect", "of": {"defect": "Zr on La's site"}, "method": {"name": "r²SCAN supercell at one k-point, searched from several starting structures in PBEsol, corrected for its size, and set against HSE06's band edges", "program": "VASP 6.6.1, with our DFT code for the band edges and the permittivity, and pydefect 0.10.1 for the correction", "known_error": "Twenty donors' levels were 0.15 eV from measured ones on average, but the seven deeper than 0.1 eV were 0.4 off and the worst 1.4; formation energies were 0.5 eV off for Schottky and Frenkel pairs, nearly all in halides, and a like calculation of neutral oxygen vacancies was 0.8 eV off."}, "notes": ["Charges from +1 to −1 were calculated, in a supercell of 48 atoms whose images lie 10.2 Å apart. There, at one mean-value k-point, away from Γ, VASP relaxed eleven defect structures with PBEsol, and then, with r²SCAN, the best at each charge that the defect held. A relaxation stops, often at its first step in the second functional, once it is predicted to gain under 4 meV more in the first or 8 meV in the second, and that gain is counted. One that runs out of steps may have up to 50 meV left. The size correction (after Kumagai and Oba) uses a static permittivity of 20 to 26 by axis.", "Only the nearest neighbours are listed, so longer bonds may be left out.", "The remaining notes are on the crystal's structure and ground state.", "r²SCAN puts Cu's and Ag's filled d levels too high, so such a compound's gap is typically 0.6 to 1.1 eV too narrow, and can close.", "With spin–orbit coupling a gap in r²SCAN is usually too narrow, so it needn't be nearer the real one than the gap without."], "caution": "Some of these results are doubtful; see the notes after them.", "structure": {"cell": {"a": 6.514, "b": 7.792, "c": 7.512, "beta": 94.69}, "sites": [["La", "4e", 0.1428, 0.0292, 0.2765], ["Cu", "4e", 0.4289, 0.6541, 0.4564], ["Te", "4e", 0.3805, 0.1088, 0.7228], ["S", "4e", 0.0948, 0.7277, 0.4999]], "relaxed_in": "r²SCAN", "starting_structure": "a measured one from the Crystallography Open Database"}, "values": {"host_band_gap_eV": 1.07, "stable_charges": [1, 0], "further_charges_may_be_stable": true, "transition_levels": [{"charges": "+1/0", "above_valence_band_eV": null, "below_conduction_band_eV": null}], "formation_energy_with_fermi_level_at_valence_band_top_eV": {"+1": 0.61, "0": null, "-1": 2.89}, "formation_energy_with_fermi_level_in_mid_gap_eV": 1.14, "growth_for_these_energies": {"favours_the_defect": "most", "chemical_potentials_from_elements_at_0_K_eV": {"Zr": -2.75, "La": -4.32}, "in_equilibrium_with": ["elemental Cu", "solid La₂TeS₂ (structure by analogy)", "solid Cu₂ZrTe₃ from the Materials Project", "solid La₂ZrS₅ from the Materials Project"]}, "unpaired_electrons": {"+1": 0, "0": 1}}, "ground_state": {"method": "r²SCAN", "program": "our DFT code", "energy_above_hull_meV_per_atom": 0, "magnetic_order": "none"}, "notes_on_the_results": {"notes": ["Aligned by the mean electrostatic potential, HSE06's valence-band top lies 0.37 eV below r²SCAN's, and its conduction-band bottom level with r²SCAN's, whose gap is 0.69 eV with the supercell's settings. These values leave out spin–orbit coupling, which narrows the ground state's gap by 0.14 eV. Unless it is said below, a deep level stays put while those edges move, so its depth changes by that edge's shift.", "It isn't known whether the defect can turn negative.", "At a charge of +1, it has 4 S at 2.52 to 3.10 Å, 3 Te at 3.04 to 3.59 Å and 1 Cu at 3.25 Å, where La had 4 S at 2.88 to 3.04 Å, 4 Te at 3.26 to 3.63 Å and 1 Cu at 3.47 Å (of which 1 Te is now 3.83 Å away). At a charge of 0 the defect has the localised electron. 55% of its orbital is on one Zr. The Zr's 4 bonds to S, of 2.52 to 3.10 Å, change by between −0.12 and +0.09 Å, and its 4 bonds to Te, of 3.04 to 3.83 Å, change by between −0.15 and +0.13 Å.", "The following capture's numbers are only for information, and aren't settled, since the energy of one of its two charges isn't. At a charge of 0 the defect can capture a hole from the valence-band top, which frees 0.89 eV. The atoms then move, by 2.6 amu^½ Å in mass-weighted distance, and give 0.20 eV to phonons, so the emission peaks at 0.70 eV. Of that relaxation, 0.07 eV is the correction for the cell's size, mostly for the ions' polarisation beyond it. The motion and its forces are only those within the cell. By the forces that set off that motion, the phonons' mean energy is 21 meV, and so the Huang–Rhys factor is 9.4. That makes the band 0.15 eV wide at half its height in the cold, and 0.24 eV at 300 K. The two states' parabolas cross 0.62 eV up, which is the classical barrier to capture without light. Any error in HSE06's gap passes into these energies.", "Where Zr has a partly filled d or f shell, its levels are less sure, since r²SCAN misplaces such a shell. Much of the conduction-band bottom lies on La, whose 4f levels r²SCAN misplaces, so the defect's levels are less sure than usual.", "At a charge of 0 the electron is loosely trapped. In our tests such ones came out up to 1.1 eV deeper than in HSE06, so that charge's energy and levels aren't settled.", "These numbers aren't settled, and are only for information. With the Fermi level at the valence-band top, the formation energy came out at 1.50 eV at a charge of 0. A localised carrier's energy is from an orbital of the distorted cell without it, and moves with its band edge from r²SCAN to HSE06. Counted from the valence-band top, the runs put the level (+1/0) at 0.90 eV."]}, "run_times": {"this_property": ["Our DFT code, r²SCAN single point (16 atoms, 24 k-points): 17 s on 4 vCPUs (AMD EPYC).", "Our DFT code, HSE06 single point, 2 runs (16 atoms, 48 k-points): 2.9 min each on 32 vCPUs (AMD EPYC).", "Our DFT code, r²SCAN single point with band energies (16 atoms, 54 k-points, bands at 4 k-points): 23 s on 4 vCPUs (AMD EPYC).", "Our DFT code, r²SCAN DFPT Γ-point phonons, permittivity and Born charges with their ground state (16 atoms, 112 k-points, further k-points of its own for the field's response): 10 min on 16 vCPUs (AMD EPYC).", "pydefect, finite-size charge corrections, 17 runs: 2 to 4 s each on 4 vCPUs (AMD EPYC), summing to 44 s.", "Its runs, timed or not, include those on the perfect crystal, and any on an element, but not those behind its hull of competing phases."]}}